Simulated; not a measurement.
{"material": "amorphous Nd₁O₀.₉₁N₀.₃₉ on 3C-SiC", "family": "amorphous insulators on silicon, germanium and other cubic channels", "design": {"channel": "3C-SiC", "host": "Nd", "guest": null, "share": 0.3, "nitrogen": 0.3}, "what": "one periodic stack of amorphous Nd₁O₀.₉₁N₀.₃₉ and 3C-SiC(001), with two interfaces", "formula": "Nd35C60N19O44Si70", "method": "A stack is periodic, with two abrupt interfaces on 3C-SiC(001), and has no native oxide, interlayer, hydrogen or fixed charge. Both of the channel's faces end in Si. The insulator has just enough extra anions to take the electrons of the faces' cut bonds. The insulator was melted and quenched between the faces by the learned potential PET-MAD, with every mass set to 25 u, under restraints that keep the channel whole, its back bonds free of anions, the anions apart and the film unpolarised. Then r²SCAN relaxed it for up to about eight steps at one k-point, with the channel's inner planes held, and lined up the two sides by the potentials at their atoms. The insulator's edges are medians over 6 cells of the glass alone, which PET-MAD quenched and r²SCAN relaxed. They are from PBE0 with 1/ε∞ of exact exchange, in one snapshot of PET-MAD's zero-point and 300 K vibrations. The channel's edges are HSE06's at r²SCAN's lattice, with the valence edge raised as spin–orbit coupling raises r²SCAN's. The code is our DFT code, but for the channel's lattice and spin–orbit shift and the glass's ε∞, which are VASP's.", "check_against_measurements": {"summary": "This method failed its check, against internal photoemission from one group on 12 channels and photoemission from seven groups on silicon. Between channels, a change in the insulator's conduction edge over the channel's valence edge was 0.68 eV off (root mean square), where 0.5 was allowed and predicting no change gives 0.70. A change of insulator was 0.69 eV off for electrons, against 0.64, and 0.87 for holes, against 0.92. Without silica, both were about twice as far off as predicting no change. Against internal photoemission, the conduction edges of insulators other than silica lay 0.5 eV too low on silicon, on average, and 0.5 eV too high on germanium. Barriers for holes were 0.7 eV too high on average, and Al₂O₃'s and HfO₂'s on silicon 0.9 to 2.3 eV too high. Nine of the alloy channels weren't compared, SiGe among them. The channel's gap, which the barrier for electrons subtracts, is unchecked, as are the density, the permittivity and the bonds.", "properties": {}}, "known_limit": "Where our DFT code holds a lanthanide's 4f shell in the core, it uses pslibrary's PAW files with an added f projector. That projector was set by agreement with VASP, so a repeat in VASP isn't wholly independent.", "caveats": ["The potential feels no long-range field, and it sets where the ions near the interface end up, and so the interface's dipole. Melting eight pairs again in r²SCAN moved their mean barriers by up to 0.7 eV, and the standard errors leave that out.", "A stack has a gap if r²SCAN gives it over 0.3 eV at its one k-point. The others are averaged in, and the mean is unsound if they are the majority.", "The learned potential treated Nd as La. DFT has Nd with its 4f shell in the core, so the edges leave out any 4f levels.", "By our own rule, a cell is partly crystallised if its cations' strongest Bragg peak is over half a perfect crystal's. Glassy ones have 0.15 to 0.4 of it, and some lie between.", "The hybrid's gaps of these glasses can miss those of real films by about 2 eV either way. Silica's is 9.9 eV against a measured 8.9 (Afanas'ev and Stesmans, 2000)."], "this_stack": {"electron_barrier_ev": 1.57, "hole_barrier_ev": -0.975, "r2scan_gap_at_one_k_point_ev": 1.014}, "mean_of_all_stacks": {"electron_barrier_ev": 0.916, "hole_barrier_ev": -0.321, "percent_with_a_gap": 90.0}, "partly_crystallised": false, "strongest_bragg_peak_of_the_cations": 0.361, "mean_atom_of_the_channel_faces": {"bonds_to_insulator_anions": 2.0, "bonds_to_insulator_cations": 0.0, "bonds_along_the_face": 0.0, "share_with_under_four_bonds": 0.0}, "largest_force_left_ev_angstrom": 1.153, "quench_ps": 13.8, "structure_from_learned_potential": {"lattice_angstrom": [[8.708, 4.354, 0.0], [-4.354, 8.708, 0.0], [0.0, 0.0, 33.849]], "sites_fractional": [["Si", 0.0034, 0.0016, 0.3843], ["Si", 0.2957, 0.0993, 0.3837], ["Si", 0.2274, 0.4091, 0.3885], ["Si", 0.5137, 0.5048, 0.3801], ["Si", 0.4334, 0.8094, 0.3892], ["Si", 0.7178, 0.9067, 0.382], ["Si", 0.5794, 0.1935, 0.3804], ["Si", 0.8683, 0.2887, 0.3882], ["Si", 0.7871, 0.5952, 0.3811], ["Si", 0.0714, 0.691, 0.3933], ["C", 0.2493, 0.254, 0.3548], ["C", 0.3532, 0.9467, 0.3555], ["C", 0.4564, 0.6589, 0.3537], ["C", 0.5473, 0.3491, 0.3506], ["C", 0.6499, 0.0495, 0.3513], ["C", 0.7517, 0.7512, 0.3516], ["C", 0.8455, 0.4423, 0.3539], ["C", 0.9462, 0.1521, 0.355], ["C", 0.0516, 0.845, 0.3565], ["C", 0.1496, 0.5525, 0.3584], ["Si", 0.0979, 0.2033, 0.3221], ["Si", 0.2015, 0.8956, 0.3227], ["Si", 0.2992, 0.6047, 0.3229], ["Si", 0.3965, 0.3004, 0.32], ["Si", 0.4988, 0.9979, 0.3204], ["Si", 0.6015, 0.703, 0.3198], ["Si", 0.6994, 0.3976, 0.3197], ["Si", 0.8003, 0.1012, 0.3203], ["Si", 0.9039, 0.7995, 0.3209], ["Si", 0.0012, 0.4975, 0.3229], ["C", 0.15, 0.05, 0.2894], ["C", 0.45, 0.15, 0.2894], ["C", 0.35, 0.45, 0.2894], ["C", 0.65, 0.55, 0.2894], ["C", 0.55, 0.85, 0.2894], ["C", 0.85, 0.95, 0.2894], ["C", 0.75, 0.25, 0.2894], ["C", 0.05, 0.35, 0.2894], ["C", 0.95, 0.65, 0.2894], ["C", 0.25, 0.75, 0.2894], ["Si", 0.0, 0.0, 0.2573], ["Si", 0.3, 0.1, 0.2573], ["Si", 0.2, 0.4, 0.2573], ["Si", 0.5, 0.5, 0.2573], ["Si", 0.4, 0.8, 0.2573], ["Si", 0.7, 0.9, 0.2573], ["Si", 0.6, 0.2, 0.2573], ["Si", 0.9, 0.3, 0.2573], ["Si", 0.8, 0.6, 0.2573], ["Si", 0.1, 0.7, 0.2573], ["C", 0.25, 0.25, 0.2251], ["C", 0.35, 0.95, 0.2251], ["C", 0.45, 0.65, 0.2251], ["C", 0.55, 0.35, 0.2251], ["C", 0.65, 0.05, 0.2251], ["C", 0.75, 0.75, 0.2251], ["C", 0.85, 0.45, 0.2251], ["C", 0.95, 0.15, 0.2251], ["C", 0.05, 0.85, 0.2251], ["C", 0.15, 0.55, 0.2251], ["Si", 0.1, 0.2, 0.1929], ["Si", 0.2, 0.9, 0.1929], ["Si", 0.3, 0.6, 0.1929], ["Si", 0.4, 0.3, 0.1929], ["Si", 0.5, 1.0, 0.1929], ["Si", 0.6, 0.7, 0.1929], ["Si", 0.7, 0.4, 0.1929], ["Si", 0.8, 0.1, 0.1929], ["Si", 0.9, 0.8, 0.1929], ["Si", 1.0, 0.5, 0.1929], ["C", 0.15, 0.05, 0.1608], ["C", 0.45, 0.15, 0.1608], ["C", 0.35, 0.45, 0.1608], ["C", 0.65, 0.55, 0.1608], ["C", 0.55, 0.85, 0.1608], ["C", 0.85, 0.95, 0.1608], ["C", 0.75, 0.25, 0.1608], ["C", 0.05, 0.35, 0.1608], ["C", 0.95, 0.65, 0.1608], ["C", 0.25, 0.75, 0.1608], ["Si", 0.0, 0.0, 0.1286], ["Si", 0.3, 0.1, 0.1286], ["Si", 0.2, 0.4, 0.1286], ["Si", 0.5, 0.5, 0.1286], ["Si", 0.4, 0.8, 0.1286], ["Si", 0.7, 0.9, 0.1286], ["Si", 0.6, 0.2, 0.1286], ["Si", 0.9, 0.3, 0.1286], ["Si", 0.8, 0.6, 0.1286], ["Si", 0.1, 0.7, 0.1286], ["C", 0.25, 0.25, 0.0965], ["C", 0.35, 0.95, 0.0965], ["C", 0.45, 0.65, 0.0965], ["C", 0.55, 0.35, 0.0965], ["C", 0.65, 0.05, 0.0965], ["C", 0.75, 0.75, 0.0965], ["C", 0.85, 0.45, 0.0965], ["C", 0.95, 0.15, 0.0965], ["C", 0.05, 0.85, 0.0965], ["C", 0.15, 0.55, 0.0965], ["Si", 0.1035, 0.2027, 0.0623], ["Si", 0.2013, 0.901, 0.0654], ["Si", 0.2989, 0.5963, 0.0652], ["Si", 0.3959, 0.2974, 0.0624], ["Si", 0.499, 0.0007, 0.0643], ["Si", 0.5991, 0.7014, 0.0662], ["Si", 0.7029, 0.3967, 0.0639], ["Si", 0.7998, 0.1035, 0.0643], ["Si", 0.8979, 0.8068, 0.066], ["Si", 0.9994, 0.4979, 0.0634], ["C", 0.1546, 0.0469, 0.0304], ["C", 0.4459, 0.1456, 0.0291], ["C", 0.3455, 0.4522, 0.0301], ["C", 0.6493, 0.5488, 0.0326], ["C", 0.5521, 0.8477, 0.0336], ["C", 0.8479, 0.9529, 0.0324], ["C", 0.7549, 0.2503, 0.03], ["C", 0.0522, 0.3537, 0.0264], ["C", 0.9473, 0.6555, 0.0328], ["C", 0.2478, 0.7475, 0.0343], ["Si", 0.9986, 0.9997, 0.0024], ["Si", 0.308, 0.0643, 0.9953], ["Si", 0.1952, 0.4334, 0.9935], ["Si", 0.5018, 0.4933, 1.0], ["Si", 0.4061, 0.778, 0.0053], ["Si", 0.6943, 0.9145, 0.9993], ["Si", 0.6025, 0.1994, 0.9984], ["Si", 0.9041, 0.2883, 0.9941], ["Si", 0.7818, 0.6462, 0.0083], ["Si", 0.0948, 0.7169, 0.003], ["O", 0.8645, 0.9911, 0.7754], ["O", 0.99, 0.6598, 0.8823], ["O", 0.121, 0.7138, 0.4381], ["Nd", 0.4039, 0.2872, 0.5398], ["N", 0.9795, 0.8409, 0.5499], ["O", 0.2778, 0.0909, 0.5107], ["O", 0.1843, 0.5904, 0.8216], ["Nd", 0.7867, 0.0266, 0.5435], ["O", 0.3824, 0.4618, 0.4062], ["Nd", 0.3607, 0.104, 0.73], ["N", 0.2359, 0.0337, 0.8462], ["N", 0.4696, 0.5726, 0.7654], ["Nd", 0.3053, 0.5752, 0.473], ["Nd", 0.0458, 0.1271, 0.8061], ["O", 0.0114, 0.5428, 0.7464], ["N", 0.1722, 0.876, 0.7541], ["N", 0.9005, 0.2216, 0.5172], ["O", 0.4191, 0.3243, 0.6901], ["N", 0.4543, 0.9224, 0.6887], ["O", 0.727, 0.4613, 0.8661], ["O", 0.1343, 0.5879, 0.9748], ["N", 0.7718, 0.5513, 0.5943], ["O", 0.5175, 0.4485, 0.4971], ["O", 0.7108, 0.2387, 0.4068], ["Nd", 0.5557, 0.5775, 0.8354], ["Nd", 0.4944, 0.9645, 0.625], ["O", 0.7544, 0.7032, 0.7922], ["O", 0.9609, 0.8397, 0.6752], ["O", 0.2415, 0.3832, 0.9502], ["O", 0.7452, 0.9608, 0.6106], ["N", 0.7419, 0.7643, 0.9742], ["Nd", 0.8179, 0.2361, 0.8897], ["Nd", 0.9622, 0.3977, 0.5655], ["N", 0.6401, 0.0522, 0.9712], ["O", 0.4413, 0.147, 0.4076], ["O", 0.9129, 0.642, 0.4088], ["Nd", 0.1238, 0.9561, 0.9007], ["Nd", 0.5116, 0.9063, 0.9138], ["Nd", 0.9206, 0.5023, 0.6824], ["Nd", 0.2066, 0.867, 0.6799], ["N", 0.5537, 0.3525, 0.9737], ["Nd", 0.4262, 0.1779, 0.8262], ["O", 0.3584, 0.9063, 0.9777], ["O", 0.5851, 0.8673, 0.4086], ["Nd", 0.2561, 0.634, 0.5777], ["O", 0.8212, 0.531, 0.5059], ["N", 0.1852, 0.4261, 0.5245], ["N", 0.3917, 0.7375, 0.5216], ["Nd", 0.2432, 0.4784, 0.7644], ["O", 0.6502, 0.5466, 0.4069], ["N", 0.639, 0.7545, 0.8775], ["O", 0.4999, 0.9225, 0.7914], ["O", 0.1698, 0.3922, 0.432], ["Nd", 0.463, 0.9286, 0.4867], ["O", 0.3667, 0.1557, 0.5987], ["Nd", 0.9462, 0.7996, 0.7466], ["O", 0.2941, 0.777, 0.8897], ["Nd", 0.9352, 0.5332, 0.8202], ["Nd", 0.7269, 0.325, 0.4784], ["O", 0.9249, 0.0259, 0.8668], ["O", 0.4518, 0.6427, 0.9774], ["O", 0.3689, 0.7809, 0.4314], ["O", 0.9576, 0.1334, 0.9742], ["O", 0.4448, 0.4871, 0.5863], ["Nd", 0.6121, 0.6191, 0.5382], ["Nd", 0.7944, 0.6201, 0.9146], ["O", 0.0267, 0.1845, 0.6023], ["Nd", 0.5795, 0.762, 0.735], ["N", 0.9623, 0.3163, 0.8404], ["Nd", 0.2936, 0.8228, 0.8113], ["Nd", 0.6142, 0.4553, 0.6377], ["Nd", 0.1636, 0.0043, 0.5688], ["Nd", 0.1006, 0.2331, 0.4788], ["O", 0.7005, 0.8326, 0.5046], ["N", 0.7896, 0.3084, 0.6749], ["N", 0.1552, 0.1131, 0.6796], ["Nd", 0.4306, 0.2689, 0.9192], ["O", 0.5369, 0.2136, 0.7676], ["O", 0.1489, 0.0556, 0.4086], ["O", 0.9273, 0.309, 0.4314], ["O", 0.5911, 0.1381, 0.5134], ["O", 0.2759, 0.1125, 0.9501], ["Nd", 0.237, 0.2895, 0.6419], ["Nd", 0.7209, 0.9259, 0.8282], ["N", 0.697, 0.6013, 0.6899], ["O", 0.8581, 0.953, 0.4082], ["Nd", 0.9127, 0.1052, 0.66], ["O", 0.2393, 0.2492, 0.7769], ["N", 0.5858, 0.1049, 0.876], ["Nd", 0.8816, 0.756, 0.6127], ["O", 0.8695, 0.3829, 0.9559], ["O", 0.0921, 0.5077, 0.6241], ["Nd", 0.205, 0.5617, 0.893], ["O", 0.3942, 0.4116, 0.866], ["Nd", 0.6069, 0.3883, 0.7306], ["N", 0.2777, 0.8479, 0.6111], ["O", 0.0492, 0.8571, 0.9769], ["Nd", 0.9191, 0.7314, 0.4887]]}, "structure_after_r2scan": {"lattice_angstrom": [[8.708, 4.354, 0.0], [-4.354, 8.708, 0.0], [0.0, 0.0, 33.849]], "sites_fractional": [["Si", 0.0037, 0.0014, 0.385], ["Si", 0.2957, 0.0991, 0.3845], ["Si", 0.2273, 0.4076, 0.3901], ["Si", 0.5131, 0.5048, 0.3811], ["Si", 0.4326, 0.8085, 0.3904], ["Si", 0.7171, 0.9066, 0.3827], ["Si", 0.5802, 0.194, 0.3816], ["Si", 0.8696, 0.2881, 0.3899], ["Si", 0.7878, 0.5959, 0.382], ["Si", 0.0728, 0.6896, 0.3952], ["C", 0.2498, 0.2539, 0.3552], ["C", 0.3533, 0.9464, 0.3559], ["C", 0.4564, 0.6585, 0.3541], ["C", 0.5472, 0.3492, 0.3512], ["C", 0.6502, 0.0501, 0.3518], ["C", 0.7515, 0.7513, 0.3519], ["C", 0.8457, 0.4422, 0.3547], ["C", 0.9462, 0.1522, 0.3554], ["C", 0.0519, 0.8443, 0.3572], ["C", 0.1498, 0.5514, 0.3593], ["Si", 0.0981, 0.2034, 0.3227], ["Si", 0.2015, 0.8954, 0.3234], ["Si", 0.299, 0.6042, 0.3237], ["Si", 0.3966, 0.3006, 0.3206], ["Si", 0.4991, 0.9978, 0.3211], ["Si", 0.6013, 0.7033, 0.3204], ["Si", 0.6998, 0.3973, 0.3205], ["Si", 0.8004, 0.1016, 0.3209], ["Si", 0.9041, 0.7991, 0.3217], ["Si", 0.0013, 0.4974, 0.3237], ["C", 0.15, 0.05, 0.2894], ["C", 0.45, 0.15, 0.2894], ["C", 0.35, 0.45, 0.2894], ["C", 0.65, 0.55, 0.2894], ["C", 0.55, 0.85, 0.2894], ["C", 0.85, 0.95, 0.2894], ["C", 0.75, 0.25, 0.2894], ["C", 0.05, 0.35, 0.2894], ["C", 0.95, 0.65, 0.2894], ["C", 0.25, 0.75, 0.2894], ["Si", 0.0, 0.0, 0.2573], ["Si", 0.3, 0.1, 0.2573], ["Si", 0.2, 0.4, 0.2573], ["Si", 0.5, 0.5, 0.2573], ["Si", 0.4, 0.8, 0.2573], ["Si", 0.7, 0.9, 0.2573], ["Si", 0.6, 0.2, 0.2573], ["Si", 0.9, 0.3, 0.2573], ["Si", 0.8, 0.6, 0.2573], ["Si", 0.1, 0.7, 0.2573], ["C", 0.25, 0.25, 0.2251], ["C", 0.35, 0.95, 0.2251], ["C", 0.45, 0.65, 0.2251], ["C", 0.55, 0.35, 0.2251], ["C", 0.65, 0.05, 0.2251], ["C", 0.75, 0.75, 0.2251], ["C", 0.85, 0.45, 0.2251], ["C", 0.95, 0.15, 0.2251], ["C", 0.05, 0.85, 0.2251], ["C", 0.15, 0.55, 0.2251], ["Si", 0.1, 0.2, 0.1929], ["Si", 0.2, 0.9, 0.1929], ["Si", 0.3, 0.6, 0.1929], ["Si", 0.4, 0.3, 0.1929], ["Si", 0.5, 1.0, 0.1929], ["Si", 0.6, 0.7, 0.1929], ["Si", 0.7, 0.4, 0.1929], ["Si", 0.8, 0.1, 0.1929], ["Si", 0.9, 0.8, 0.1929], ["Si", 1.0, 0.5, 0.1929], ["C", 0.15, 0.05, 0.1608], ["C", 0.45, 0.15, 0.1608], ["C", 0.35, 0.45, 0.1608], ["C", 0.65, 0.55, 0.1608], ["C", 0.55, 0.85, 0.1608], ["C", 0.85, 0.95, 0.1608], ["C", 0.75, 0.25, 0.1608], ["C", 0.05, 0.35, 0.1608], ["C", 0.95, 0.65, 0.1608], ["C", 0.25, 0.75, 0.1608], ["Si", 0.0, 0.0, 0.1286], ["Si", 0.3, 0.1, 0.1286], ["Si", 0.2, 0.4, 0.1286], ["Si", 0.5, 0.5, 0.1286], ["Si", 0.4, 0.8, 0.1286], ["Si", 0.7, 0.9, 0.1286], ["Si", 0.6, 0.2, 0.1286], ["Si", 0.9, 0.3, 0.1286], ["Si", 0.8, 0.6, 0.1286], ["Si", 0.1, 0.7, 0.1286], ["C", 0.25, 0.25, 0.0965], ["C", 0.35, 0.95, 0.0965], ["C", 0.45, 0.65, 0.0965], ["C", 0.55, 0.35, 0.0965], ["C", 0.65, 0.05, 0.0965], ["C", 0.75, 0.75, 0.0965], ["C", 0.85, 0.45, 0.0965], ["C", 0.95, 0.15, 0.0965], ["C", 0.05, 0.85, 0.0965], ["C", 0.15, 0.55, 0.0965], ["Si", 0.1043, 0.2035, 0.0621], ["Si", 0.201, 0.9024, 0.0646], ["Si", 0.2988, 0.5969, 0.0647], ["Si", 0.3962, 0.2963, 0.0618], ["Si", 0.4996, 0.998, 0.0633], ["Si", 0.6015, 0.6976, 0.065], ["Si", 0.7006, 0.3965, 0.064], ["Si", 0.7995, 0.1012, 0.0639], ["Si", 0.8977, 0.8043, 0.0648], ["Si", 0.001, 0.5011, 0.0637], ["C", 0.1544, 0.0501, 0.0296], ["C", 0.4457, 0.1435, 0.0288], ["C", 0.3457, 0.4511, 0.0301], ["C", 0.6505, 0.5457, 0.0327], ["C", 0.5531, 0.8441, 0.0334], ["C", 0.849, 0.9524, 0.032], ["C", 0.751, 0.2488, 0.0312], ["C", 0.0546, 0.3569, 0.0283], ["C", 0.9488, 0.6546, 0.033], ["C", 0.2482, 0.7492, 0.0341], ["Si", 0.996, 0.0085, 0.0014], ["Si", 0.3086, 0.065, 0.9936], ["Si", 0.1952, 0.435, 0.9934], ["Si", 0.5035, 0.4894, 0.9999], ["Si", 0.4067, 0.7776, 0.0047], ["Si", 0.6986, 0.9009, 0.9983], ["Si", 0.6024, 0.1922, 0.9973], ["Si", 0.8989, 0.3044, 0.9993], ["Si", 0.7949, 0.6121, 0.0034], ["Si", 0.0939, 0.7207, 0.0028], ["O", 0.8722, 0.9673, 0.7739], ["O", 0.989, 0.6548, 0.8822], ["O", 0.1218, 0.7071, 0.4403], ["Nd", 0.4132, 0.2743, 0.5386], ["N", 0.9822, 0.8417, 0.5492], ["O", 0.2805, 0.0879, 0.5104], ["O", 0.1813, 0.5815, 0.8239], ["Nd", 0.7895, 0.0172, 0.5414], ["O", 0.3821, 0.4637, 0.4075], ["Nd", 0.3757, 0.1472, 0.7218], ["N", 0.2251, 0.0154, 0.8395], ["N", 0.4581, 0.5871, 0.7664], ["Nd", 0.3096, 0.5669, 0.4751], ["Nd", 0.0452, 0.1157, 0.7999], ["O", 0.0043, 0.5283, 0.7478], ["N", 0.1659, 0.8192, 0.7495], ["N", 0.9013, 0.219, 0.5197], ["O", 0.4279, 0.3485, 0.6881], ["N", 0.4541, 0.9383, 0.6906], ["O", 0.7314, 0.463, 0.8677], ["O", 0.1371, 0.5907, 0.9752], ["N", 0.7765, 0.5607, 0.5939], ["O", 0.5216, 0.4393, 0.4977], ["O", 0.7104, 0.2399, 0.4083], ["Nd", 0.5606, 0.5782, 0.836], ["Nd", 0.4936, 0.9591, 0.6245], ["O", 0.7578, 0.6877, 0.795], ["O", 0.9654, 0.8563, 0.6731], ["O", 0.2358, 0.3833, 0.9498], ["O", 0.7433, 0.9558, 0.6069], ["N", 0.7494, 0.7478, 0.975], ["Nd", 0.8031, 0.2268, 0.8787], ["Nd", 0.9622, 0.3976, 0.5665], ["N", 0.6425, 0.042, 0.9717], ["O", 0.4416, 0.1465, 0.4079], ["O", 0.9127, 0.6434, 0.4098], ["Nd", 0.1229, 0.9586, 0.8962], ["Nd", 0.5058, 0.9162, 0.9121], ["Nd", 0.9275, 0.492, 0.6812], ["Nd", 0.208, 0.8858, 0.6812], ["N", 0.5511, 0.346, 0.9733], ["Nd", 0.4295, 0.1359, 0.8188], ["O", 0.3613, 0.9073, 0.9773], ["O", 0.5846, 0.8672, 0.4094], ["Nd", 0.2701, 0.6251, 0.579], ["O", 0.8229, 0.5229, 0.5065], ["N", 0.1868, 0.4231, 0.5252], ["N", 0.3949, 0.7275, 0.5229], ["Nd", 0.2344, 0.476, 0.7661], ["O", 0.6503, 0.5473, 0.4073], ["N", 0.6316, 0.7598, 0.877], ["O", 0.5043, 0.9192, 0.7939], ["O", 0.1726, 0.3854, 0.4334], ["Nd", 0.4684, 0.916, 0.4875], ["O", 0.3777, 0.1475, 0.5975], ["Nd", 0.936, 0.7799, 0.7402], ["O", 0.2904, 0.7877, 0.8944], ["Nd", 0.936, 0.5284, 0.8198], ["Nd", 0.7333, 0.3174, 0.4801], ["O", 0.9145, 0.0153, 0.8649], ["O", 0.4509, 0.6396, 0.9781], ["O", 0.3693, 0.7783, 0.4327], ["O", 0.9514, 0.1529, 0.9764], ["O", 0.4521, 0.4757, 0.5874], ["Nd", 0.616, 0.6087, 0.5378], ["Nd", 0.7882, 0.634, 0.9119], ["O", 0.048, 0.1807, 0.6004], ["Nd", 0.5663, 0.7769, 0.734], ["N", 0.9407, 0.2986, 0.8296], ["Nd", 0.2851, 0.8039, 0.806], ["Nd", 0.6276, 0.4639, 0.6383], ["Nd", 0.175, 0.9933, 0.5677], ["Nd", 0.1026, 0.2375, 0.4824], ["O", 0.7023, 0.8228, 0.5038], ["N", 0.7977, 0.3095, 0.6679], ["N", 0.1612, 0.1328, 0.6813], ["Nd", 0.4287, 0.2791, 0.9168], ["O", 0.5419, 0.2323, 0.7665], ["O", 0.1488, 0.0551, 0.409], ["O", 0.9294, 0.3028, 0.4331], ["O", 0.5933, 0.1284, 0.5122], ["O", 0.2795, 0.1136, 0.9481], ["Nd", 0.2421, 0.2918, 0.6361], ["Nd", 0.732, 0.9063, 0.826], ["N", 0.7102, 0.6109, 0.6931], ["O", 0.8581, 0.9528, 0.4085], ["Nd", 0.9254, 0.1099, 0.6551], ["O", 0.2442, 0.2429, 0.7761], ["N", 0.5715, 0.1174, 0.8755], ["Nd", 0.8856, 0.7647, 0.6114], ["O", 0.8538, 0.4435, 0.973], ["O", 0.099, 0.4942, 0.6231], ["Nd", 0.2086, 0.5747, 0.8955], ["O", 0.3983, 0.4479, 0.8729], ["Nd", 0.5986, 0.4197, 0.7329], ["N", 0.283, 0.8407, 0.6123], ["O", 0.049, 0.8637, 0.9769], ["Nd", 0.9211, 0.7222, 0.4906]]}, "definitions": "The barrier for holes is the channel's valence edge less the insulator's, and that for electrons is the insulator's conduction edge less the channel's. By our own rule, the glass's valence edge passes over one filled level for every 20 anions, which in oxides usually puts it 0.2 to 0.7 eV under the highest, and with nitrogen can put it further. Its conduction edge passes over up to as many empty levels that are spread over fewer than ten atoms.", "run_times": ["r²SCAN and HSE06 on the channel's crystal in our DFT code (8 atoms): 9 s on 16 vCPUs (AMD EPYC).", "melt, quench and vibrations of the glass with PET-MAD, 6 runs (92 atoms): 1,351 to 1,465 s each on 4 vCPUs (AMD EPYC).", "r²SCAN relaxation of the glass in our DFT code, 6 runs (92 atoms): 174 to 1,582 s each on 16 vCPUs (AMD EPYC, Intel Xeon).", "levels of the glass in our DFT code, once with HSE06 and twice with dielectric-dependent PBE0, 6 runs (92 atoms): 245 to 805 s each on 16 vCPUs (AMD EPYC, Intel Xeon).", "melt and quench of the insulator on the channel with PET-MAD, 10 runs (228 atoms): 499 to 1,244 s each on 16 vCPUs (AMD EPYC, Intel Xeon).", "r²SCAN relaxation of the stack in our DFT code, 10 runs (228 atoms): 117 to 385 s each on 16 vCPUs (AMD EPYC, Intel Xeon)."]}